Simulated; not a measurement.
{"title": "First ligand exchange, on hydroxylated monoclinic ZrO₂(001), with 7.5 bridging OH per nm²: Zr(NEtMe)₄ binds at O–H and loses NEtMe as HNEtMe", "sort": "first ligand exchange", "process": "Steps of this sort occur in a precursor's half-cycle of atomic layer deposition. These molecules and this surface are one of many combinations that were calculated for comparison, and need not be a working process.", "equation": "O–H* + Zr(NEtMe)₄ → O–Zr(NEtMe)₃* + HNEtMe", "notation": "A star marks what is bound to the surface. NEtMe is ethylmethylamido.", "surface": "hydroxylated monoclinic ZrO₂(001), with 7.5 bridging OH per nm²", "molecules": ["Zr(NEtMe)₄, tetrakis(ethylmethylamido)zirconium (TEMAZ)", "HNEtMe, ethylmethylamine"], "series": [{"series": "on several surfaces: Zr(NEtMe)₄ binds at X–H and loses NEtMe as HNEtMe", "what_changes": "the surface", "here": "hydroxylated monoclinic ZrO₂(001), with 7.5 bridging OH per nm²"}, {"series": "on hydroxylated monoclinic ZrO₂(001), with 7.5 bridging OH per nm²: M(NEtMe)₄ binds at O–H and loses NEtMe as HNEtMe", "what_changes": "the central atom M", "here": "Zr"}, {"series": "on hydroxylated monoclinic ZrO₂(001), with 7.5 bridging OH per nm²: ZrL₄ binds at O–H and loses L as HL", "what_changes": "the ligand L", "here": "NEtMe"}, {"series": "on hydroxylated monoclinic ZrO₂(001), with 7.5 bridging OH per nm²: Zr(NEtMe)₄ loses one NEtMe after another, the first as it arrives from the gas", "what_changes": "the number of ligands already lost", "here": 0}], "method": {"slab": "The slab was cut from the bulk crystal, with 4 trilayers, of which the lowest is held. Water was split on it, at places that were sought with the learned potential PET-MAD and ranked in r²SCAN+rVV10. Its back has the same ending, which is held too. The cell has r²SCAN+rVV10's own lattice constants. For this record DFT relaxed all but the 36 held atoms of the slab's 120 (Zr₃₂H₁₆O₇₂), in a periodic cell of 10.26 by 10.46 Å at 90° (1.07 nm²) that is 30 Å high.", "dft": "Plane-wave PAW DFT in our DFT code, with a cutoff of 540 eV (around which the plane waves fade out), the Γ point alone, Gaussian smearing of 0.01 eV and a dipole correction. Each gas is one molecule in a box, at the same cutoff. Structures were converged on r²SCAN+rVV10's own forces, to 0.03 eV/Å unless a doubt says otherwise, by our optimiser, in which a learned potential only chooses the next point. Each energy is then a single point with a search for lower electronic states, magnetic ones included. The values in HSE06-D3(BJ), rev-vdW-DF2, RPBE and ωB97M-V are such single points on r²SCAN+rVV10's structures, and not those methods' own minima or saddles. RPBE has no dispersion term, so can put a state that dispersion binds, as it does a large adsorbed molecule, far too high.", "search": "Paths were searched with the potential PET-MAD (PET-MAD-S 1.6, learned from r²SCAN without spin), with D3(BJ) added. From 28 choices of reacting atoms it relaxed 224 poses with the bonds half made, tried to climb from 32 of them to saddles, and drove the bonds from 20 other starts, and found 29 paths, repeats included. The choices were of these sorts: at an OH bonded to two Zr, with that group's own hydrogen; at an OH bonded to two Zr, with the proton of a neighbour, an OH bonded to two Zr; at an O atom bonded to two Zr, with the proton of a neighbour, an OH bonded to two Zr; at an OH bonded to two Zr, with that group's own hydrogen, from a start that also touches an OH bonded to two Zr; at an OH bonded to two Zr, with that group's own hydrogen, from a start that also touches an O atom bonded to two Zr. A second learned potential made 192 further searches for saddles and relaxed 200 poses of the adsorbed gas. 4 of the lowest paths were then tried in DFT. The record gives one that runs downhill from the gas if there is one, and otherwise the lowest, preferring those without side reactions. Each saddle has a negative curvature in DFT, and was followed down on both sides. A lower path, or another reaction altogether, may exist. Any barrier between the gas and the path's start wasn't searched for in DFT.", "zero_point_terms": "They are harmonic, from the vibrations of 18 atoms at and around the reacting bonds, with all the others held. Each is for r²SCAN+rVV10's own states, and needn't suit a method whose value is between others. None is given for a value whose free molecule isn't wholly among those atoms.", "warnings": "The optimiser's points go through the program's interface for dynamics, which can warn of a trajectory's energy whenever the search jumps to an unrelated structure. A real change of electronic state at a given structure shows against its single point, and is then listed as a doubt."}, "known_errors": ["This sort of step missed our check against measurements. Against 4 measured apparent activation energies, of silanes with silica's OH and of water with Al–CH₃, with zero-point terms added, r²SCAN+rVV10 was off by 0.27 eV on average (31% of their mean size), and too low in 2. On the same structures the error was 0.26 eV (30%) in HSE06-D3(BJ), 0.28 eV (33%) in rev-vdW-DF2, 0.48 eV (56%) in RPBE. Of 5 differences over 0.3 eV between those cases, r²SCAN+rVV10 had the right sign in 3, and was off by 0.45 eV (55%) on average. One reference was measured in supercritical CO₂, and one is our slope through two measured rates. No barrier of a metal precursor, or on a nitride, was checked. As a rough test of energies, one molecule's ligand exchanges in r²SCAN+rVV10 released this share of a whole cycle's measured heat, which includes the film's condensation: 72% for Al₂O₃.", "In 97 random steps of this kind, searched with one potential, a second search with twice the tries found a path more than 0.1 eV lower, or one with no barrier, in 16, where barriers averaged 0.9 eV. Three slower ones hadn't ended, and neither search can find a mechanism that wasn't among its routes.", "On our structures, mostly of non-metals, VASP's single points repeated 133 of r²SCAN+rVV10's barriers to 0.008 eV on average (1% of their mean size), and 159 reaction energies to 0.012 eV (1%). A finer k-mesh moved such values by under 0.01 eV on average (under 1%), and by 0.17 eV at most.", "Energies are electronic ones, extrapolated to no smearing, with no zero-point, thermal or entropy terms and no spin–orbit coupling. They hold for this slab and coverage, and the slab's size wasn't varied for this case."], "doubts": ["Some of these results are doubtful; see the notes after them."], "reacting_bonds": {"site_and_mechanism": "at an O atom bonded to two Zr, with the proton of a neighbour, an OH bonded to two Zr", "bonds_to_form": ["H120–N124", "Zr121–O106"], "bonds_to_break": ["O116–H120"], "bonds_free_to_break_or_stay": ["Zr121–N124"]}, "outcome": "One saddle was found on the path. The path's largest rise is from the path's end to the products apart.", "values": [{"quantity": "barrier", "definition": "The energy of the saddle less that of the path's start.", "eV": {"r²SCAN+rVV10": 0.04, "HSE06-D3(BJ)": 0.06, "rev-vdW-DF2": 0.02, "RPBE": 0.06, "ωB97M-V": 0.13}, "agreement": "The slab's 4 methods with dispersion span 0.11 eV.", "zero_point_term_to_add_eV": {"r²SCAN+rVV10": -0.08}}, {"quantity": "saddle's energy from the gas", "definition": "The energy of the saddle less that of the reactants apart. It's negative where the saddle lies below the gas's level.", "eV": {"r²SCAN+rVV10": -2.3, "HSE06-D3(BJ)": -2.47, "rev-vdW-DF2": -1.81, "RPBE": 1.69, "ωB97M-V": -2.42}, "agreement": "The slab's 4 methods with dispersion agree on the sign, and span 0.66 eV, or 29% of r²SCAN+rVV10's value. RPBE, without dispersion, has the opposite sign to r²SCAN+rVV10."}, {"quantity": "reverse barrier", "definition": "The energy of the saddle less that of the path's end.", "eV": {"r²SCAN+rVV10": 0.28, "HSE06-D3(BJ)": 0.29, "rev-vdW-DF2": 0.29, "RPBE": 0.3, "ωB97M-V": 0.37}, "agreement": "The slab's 4 methods with dispersion span 0.09 eV, or 32% of r²SCAN+rVV10's value.", "zero_point_term_to_add_eV": {"r²SCAN+rVV10": -0.16}}, {"quantity": "largest rise", "definition": "Each method's own largest rise from one state to a later one, between the reactants and the products, among the states that it calculated. In r²SCAN+rVV10 it's from the path's end to the products apart.", "eV": {"r²SCAN+rVV10": 1.02, "HSE06-D3(BJ)": 0.91, "rev-vdW-DF2": 0.85, "RPBE": 1.69, "ωB97M-V": 1.1}, "agreement": "The slab's 4 methods with dispersion span 0.25 eV, or 25% of r²SCAN+rVV10's value."}, {"quantity": "adsorption energy", "definition": "The energy of the path's start less that of the reactants apart. It's negative where the gas binds, before it reacts. Only places near the reacting sites were searched.", "eV": {"r²SCAN+rVV10": -2.34, "HSE06-D3(BJ)": -2.53, "rev-vdW-DF2": -1.83, "RPBE": 1.64, "ωB97M-V": -2.56}, "agreement": "The slab's 4 methods with dispersion agree on the sign, and span 0.73 eV, or 31% of r²SCAN+rVV10's value. RPBE, without dispersion, has the opposite sign to r²SCAN+rVV10."}, {"quantity": "reaction energy", "definition": "The energy of the products apart less that of the reactants apart. It's negative where the step releases energy. The surface after was relaxed from this path's end, and may not be in its lowest form.", "eV": {"r²SCAN+rVV10": -1.57, "HSE06-D3(BJ)": -1.85, "rev-vdW-DF2": -1.26, "RPBE": 0.66, "ωB97M-V": -1.69}, "agreement": "The slab's 4 methods with dispersion agree on the sign, and span 0.59 eV, or 38% of r²SCAN+rVV10's value. RPBE, without dispersion, has the opposite sign to r²SCAN+rVV10."}, {"quantity": "reaction energy to the lowest product found", "definition": "The same equation's energy, to the lowest product of a separate search over sites and conformers, which a learned potential proposed and DFT relaxed. No path to that product was calculated. This case's series take this value. Its route or site, before it relaxed: at an OH bonded to two Zr, with that group's own hydrogen, from a start that also touches an OH bonded to two Zr. In it O103 is bonded to Zr94, Zr99 and Zr121; O116 is bonded to H120, Zr99 and Zr96; Zr121 is bonded to N148, N124, O103, N160, O114 and O105.", "eV": {"r²SCAN+rVV10": -2.77, "HSE06-D3(BJ)": -3.0, "rev-vdW-DF2": -2.34, "RPBE": -0.08, "ωB97M-V": -3.06}, "agreement": "The slab's 4 methods with dispersion agree on the sign, and span 0.72 eV, or 26% of r²SCAN+rVV10's value. RPBE, without dispersion, has the same sign as r²SCAN+rVV10."}, {"quantity": "reaction energy before anything leaves", "definition": "The energy of the path's end less that of the reactants apart.", "eV": {"r²SCAN+rVV10": -2.59, "HSE06-D3(BJ)": -2.76, "rev-vdW-DF2": -2.11, "RPBE": 1.39, "ωB97M-V": -2.79}, "agreement": "The slab's 4 methods with dispersion agree on the sign, and span 0.68 eV, or 26% of r²SCAN+rVV10's value. RPBE, without dispersion, has the opposite sign to r²SCAN+rVV10."}, {"quantity": "desorption energy of what leaves", "definition": "The energy of the products apart less that of the path's end. It includes the surface's relaxation afterwards, and no barrier to it was searched for.", "eV": {"r²SCAN+rVV10": 1.02, "HSE06-D3(BJ)": 0.91, "rev-vdW-DF2": 0.85, "RPBE": -0.73, "ωB97M-V": 1.1}, "agreement": "The slab's 4 methods with dispersion agree on the sign, and span 0.25 eV, or 25% of r²SCAN+rVV10's value. RPBE, without dispersion, has the opposite sign to r²SCAN+rVV10."}], "rate_constants": {"about": "log₁₀ of rates in s⁻¹ over one saddle at one site, by harmonic transition-state theory. Each takes its method's energies, and r²SCAN+rVV10's quantum vibrations of the atoms that the zero-point terms cover, with those under 50 cm⁻¹ raised to that. The spread is that of the methods with dispersion. It isn't the whole error, since tunnelling, other paths, anharmonic motion and the other atoms' entropy are left out. None is given where a barrier is too low for the theory, or from a molecule that the method binds by under 3kT. They haven't been checked against measurements, and aren't rates of growth or etching.", "tables": [{"of": "From the path's start over the saddle. The molecule can desorb instead, so this doesn't rank gases by how readily they react. The products lie above this saddle, so the whole step can be far slower.", "rates": [{"celsius": 100, "log10_per_second": {"r²SCAN+rVV10": null, "HSE06-D3(BJ)": null, "rev-vdW-DF2": null, "RPBE": null, "ωB97M-V": 11.9}}, {"celsius": 200, "log10_per_second": {"r²SCAN+rVV10": null, "HSE06-D3(BJ)": null, "rev-vdW-DF2": null, "RPBE": null, "ωB97M-V": 12.1}}]}, {"of": "Backwards from the path's end over the saddle. The molecule can desorb instead, so this doesn't rank gases by how readily they react.", "rates": [{"celsius": 100, "log10_per_second": {"r²SCAN+rVV10": 11.1, "HSE06-D3(BJ)": 11.0, "rev-vdW-DF2": 11.0, "RPBE": null, "ωB97M-V": 10.0}, "spread_in_decades": 1.1}, {"celsius": 200, "log10_per_second": {"r²SCAN+rVV10": 11.5, "HSE06-D3(BJ)": 11.4, "rev-vdW-DF2": 11.4, "RPBE": null, "ωB97M-V": 10.6}, "spread_in_decades": 0.9}, {"celsius": 300, "log10_per_second": {"r²SCAN+rVV10": 11.8, "HSE06-D3(BJ)": 11.7, "rev-vdW-DF2": 11.7, "RPBE": null, "ωB97M-V": 11.1}, "spread_in_decades": 0.7}, {"celsius": 400, "log10_per_second": {"r²SCAN+rVV10": 12.0, "HSE06-D3(BJ)": 11.9, "rev-vdW-DF2": 11.9, "RPBE": null, "ωB97M-V": 11.4}, "spread_in_decades": 0.6}]}]}, "states": {"about": "All of these are r²SCAN+rVV10's, unless a key names another method. An atom's number is its place in the cell, and a bonded neighbour is any atom within about 1.3 times the sum of the covalent radii, which at a saddle can be a mere contact. Energies count from the surface before the step, with any arriving gas far away. An imaginary wavenumber is from DFT's curvature along a direction that the optimiser's model gave, so its size is a lower limit. Stiff vibrations are the harmonic ones above 1300 cm⁻¹, of the atoms around the reacting bonds alone. A slab's gap and edges are those of the whole thin slab at its k-points, surface states and underside included, so they aren't the material's own. Where a molecule has no bound empty level, its LUMO is a state of its box. The dipole is the whole cell's, and is positive where its positive end is on top.", "in_order": [{"state": "the surface before the step", "is": "a minimum", "lengths_Å": {"O116–H120": 0.96}, "stiff_vibrations_per_cm": [3842], "bonded_neighbours_Å": {"O106": "Zr100 1.96, Zr96 2.02", "O116": "H120 0.96, Zr99 2.16, Zr96 2.22", "H120": "O116 0.96"}, "bader_charges_e": {"O106": -1.25, "O116": -1.28, "H120": 0.6}, "gap_eV": {"r²SCAN+rVV10": 4.4, "HSE06-D3(BJ)": 5.53}, "band_edges_from_the_vacuum_eV": {"r²SCAN+rVV10": {"highest_filled": -7.09, "lowest_empty": -2.69}, "HSE06-D3(BJ)": {"highest_filled": -7.85, "lowest_empty": -2.32}}, "dipole_e_Å": -0.02}, {"state": "the arriving gas", "is": "a molecule of ZrC₁₂H₃₂N₄", "lengths_Å": {"Zr121–N124": 2.06}, "bonded_neighbours_Å": {"Zr121": "N136 2.05, N124 2.06, N160 2.07, N148 2.08", "N124": "C125 1.45, C123 1.45, Zr121 2.06"}, "bader_charges_e": {"Zr121": 2.36, "N124": -1.26}, "homo_lumo_gap_eV": {"r²SCAN+rVV10": 3.95, "HSE06-D3(BJ)": 4.72}}, {"state": "the path's start", "is": "a minimum", "energy_eV": -2.34, "lengths_Å": {"H120–N124": 1.75, "Zr121–O106": 2.2, "O116–H120": 1.01, "Zr121–N124": 2.16}, "bonded_neighbours_Å": {"O106": "Zr100 2.07, Zr96 2.08, Zr121 2.20", "O116": "H120 1.01, Zr99 2.11, Zr96 2.16", "H120": "O116 1.01", "Zr121": "N148 2.09, N136 2.13, N124 2.16, N160 2.23, O106 2.20, C161 2.87", "N124": "C125 1.46, C123 1.47, Zr121 2.16"}, "bader_charges_e": {"O106": -1.32, "O116": -1.31, "H120": 0.61, "Zr121": 2.46, "N124": -1.24, "sum over the atoms from the gas": 0.12}, "gap_eV": {"r²SCAN+rVV10": 2.43, "HSE06-D3(BJ)": 3.33}, "dipole_e_Å": 0.29, "other_bonds_since_the_reactants": "Zr100–N160 formed"}, {"state": "the saddle", "is": "a saddle", "energy_eV": -2.3, "lengths_Å": {"H120–N124": 1.39, "Zr121–O106": 2.17, "O116–H120": 1.14, "Zr121–N124": 2.23}, "angles_deg": {"O116–H120–N124": 174, "Zr121–N124–H120": 100, "N124–Zr121–O106": 86}, "imaginary_wavenumber_per_cm": 448, "bonded_neighbours_Å": {"O106": "Zr100 2.08, Zr96 2.09, Zr121 2.17", "O116": "H120 1.14, Zr99 2.07, Zr96 2.13", "H120": "O116 1.14", "Zr121": "N148 2.08, N136 2.13, N160 2.20, N124 2.23, O106 2.17, C161 2.84", "N124": "C125 1.47, C123 1.48, Zr121 2.23"}, "bader_charges_e": {"O106": -1.32, "O116": -1.3, "H120": 0.57, "Zr121": 2.46, "N124": -1.21}, "gap_eV": {"r²SCAN+rVV10": 2.73, "HSE06-D3(BJ)": 3.64}, "dipole_e_Å": 0.41, "other_bonds_since_the_reactants": "Zr100–N160 formed"}, {"state": "the path's end", "is": "a minimum", "energy_eV": -2.59, "lengths_Å": {"H120–N124": 1.05, "Zr121–O106": 2.12, "O116–H120": 1.75, "Zr121–N124": 2.4}, "bonded_neighbours_Å": {"O106": "Zr100 2.09, Zr96 2.11, Zr121 2.12", "O116": "Zr99 2.01, Zr96 2.05", "H120": "N124 1.05", "Zr121": "N148 2.10, N136 2.14, N160 2.21, N124 2.40, O106 2.12, O115 2.44", "N124": "H120 1.05, C125 1.48, C123 1.49, Zr121 2.40"}, "bader_charges_e": {"O106": -1.32, "O116": -1.27, "H120": 0.47, "Zr121": 2.48, "N124": -1.16}, "gap_eV": {"r²SCAN+rVV10": 3.04, "HSE06-D3(BJ)": 3.96}, "dipole_e_Å": 0.62, "other_bonds_since_the_reactants": "Zr100–N160 and O115–Zr121 formed"}, {"state": "the surface after the step", "is": "a minimum", "lengths_Å": {"Zr121–O106": 1.96}, "bonded_neighbours_Å": {"O106": "Zr121 1.96, Zr96 2.13, Zr100 2.15", "O116": "Zr99 1.99, Zr96 2.01", "Zr121": "O106 1.96, O115 2.35, N136 2.06, N148 2.11, N160 2.17"}, "bader_charges_e": {"O106": -1.29, "O116": -1.25, "Zr121": 2.46}, "gap_eV": {"r²SCAN+rVV10": 2.97, "HSE06-D3(BJ)": 3.93}, "band_edges_from_the_vacuum_eV": {"r²SCAN+rVV10": {"highest_filled": -4.81, "lowest_empty": -1.83}, "HSE06-D3(BJ)": {"highest_filled": -5.41, "lowest_empty": -1.48}}, "dipole_e_Å": 0.5, "other_bonds_since_the_reactants": "Zr100–N160 and O115–Zr121 formed"}, {"state": "the leaving gas", "is": "a molecule of C₃H₉N", "lengths_Å": {"H120–N124": 1.01}, "bonded_neighbours_Å": {"H120": "N124 1.01", "N124": "H120 1.01, C125 1.45, C123 1.45"}, "bader_charges_e": {"H120": 0.33, "N124": -1.03}, "homo_lumo_gap_eV": {"r²SCAN+rVV10": 5.15, "HSE06-D3(BJ)": 5.6}}]}, "structures": {"about": "Positions in Å of the reacting groups and the atoms that hold them, with the vacuum along +z. The slab is periodic in its plane, so two bonded atoms may be printed a cell apart. The minima and saddles are r²SCAN+rVV10's.", "the path's start": "Zr96 6.84 2.81 15.57; Zr99 8.92 5.46 15.85; Zr100 8.95 0.27 16.03; O106 7.44 1.36 16.93; O115 7.98 -1.30 17.19; O116 8.07 3.90 16.98; H120 7.88 3.64 17.94; Zr121 7.63 0.94 19.09; C122 8.66 5.05 20.05; C123 8.02 3.74 20.52; N124 7.29 3.03 19.46; C125 5.97 3.64 19.32; H126 9.46 4.85 19.32; H127 7.94 5.72 19.58; H128 9.11 5.58 20.89; H129 7.35 3.94 21.36; H130 8.81 3.09 20.91; H131 5.44 3.23 18.46; H132 5.35 3.50 20.22; H133 6.03 4.72 19.14; C134 7.74 -1.71 22.41; C135 7.26 -0.32 21.99; N136 8.15 0.40 21.08; C137 9.34 0.78 21.83; H138 8.68 -1.67 22.96; H139 7.89 -2.35 21.54; H140 7.00 -2.18 23.06; H141 6.28 -0.42 21.53; H142 7.10 0.28 22.90; H143 9.06 1.30 22.76; H144 9.98 1.45 21.26; H145 9.96 -0.08 22.11; C146 4.08 0.78 20.52; C147 4.63 0.44 19.14; N148 5.91 -0.25 19.11; C149 5.80 -1.67 19.40; H150 4.78 1.40 21.08; H151 3.88 -0.12 21.10; H152 3.13 1.33 20.42; H153 3.87 -0.16 18.61; H154 4.72 1.38 18.57; H155 6.79 -2.12 19.46; H156 5.25 -2.20 18.60; H157 5.28 -1.87 20.34; C158 10.26 -1.75 19.13; C159 10.66 -0.29 19.01; N160 9.71 0.62 18.33; C161 10.25 1.98 18.50; H162 11.00 -2.27 19.76; H163 10.26 -2.27 18.17; H164 9.29 -1.86 19.62; H165 11.63 -0.23 18.51; H166 10.84 0.09 20.02; H167 11.31 2.00 18.26; H168 10.17 2.34 19.53; H169 9.74 2.70 17.85", "the saddle": "Zr96 6.85 2.83 15.58; Zr99 8.90 5.44 15.87; Zr100 8.95 0.26 16.01; O106 7.45 1.36 16.93; O115 7.98 -1.28 17.20; O116 8.04 3.91 16.98; H120 7.79 3.61 18.05; Zr121 7.66 0.98 19.06; C122 8.69 5.22 19.87; C123 8.14 3.88 20.34; N124 7.36 3.17 19.30; C125 5.98 3.67 19.35; H126 9.48 5.07 19.13; H127 7.92 5.85 19.42; H128 9.14 5.77 20.71; H129 7.50 4.02 21.23; H130 8.97 3.26 20.68; H131 5.42 3.30 18.49; H132 5.47 3.38 20.27; H133 5.95 4.76 19.28; C134 7.74 -1.47 22.49; C135 7.25 -0.10 22.03; N136 8.15 0.59 21.09; C137 9.34 0.99 21.83; H138 8.67 -1.42 23.05; H139 7.91 -2.13 21.63; H140 6.99 -1.94 23.13; H141 6.28 -0.21 21.56; H142 7.10 0.54 22.92; H143 9.06 1.58 22.72; H144 10.01 1.61 21.24; H145 9.93 0.14 22.18; C146 4.02 0.76 20.48; C147 4.66 0.46 19.12; N148 5.95 -0.21 19.15; C149 5.86 -1.62 19.46; H150 4.67 1.38 21.10; H151 3.81 -0.16 21.02; H152 3.07 1.28 20.33; H153 3.94 -0.13 18.55; H154 4.77 1.41 18.58; H155 6.85 -2.07 19.46; H156 5.26 -2.16 18.71; H157 5.40 -1.81 20.44; C158 10.25 -1.74 19.16; C159 10.66 -0.28 19.03; N160 9.71 0.62 18.33; C161 10.25 1.99 18.46; H162 10.98 -2.25 19.79; H163 10.26 -2.26 18.20; H164 9.27 -1.84 19.63; H165 11.63 -0.23 18.53; H166 10.83 0.11 20.03; H167 11.30 2.01 18.14; H168 10.27 2.34 19.51; H169 9.69 2.71 17.87", "the path's end": "Zr96 6.87 2.87 15.60; Zr99 8.88 5.41 15.88; Zr100 8.97 0.28 15.99; O106 7.44 1.35 16.95; O115 7.97 -1.19 17.33; O116 7.99 3.95 16.93; H120 7.57 3.33 18.51; Zr121 7.59 0.62 18.93; C122 8.40 4.96 20.19; C123 7.91 3.57 20.53; N124 7.18 2.93 19.39; C125 5.78 3.41 19.41; H126 9.16 4.92 19.40; H127 7.60 5.61 19.83; H128 8.85 5.43 21.07; H129 7.23 3.58 21.39; H130 8.75 2.94 20.81; H131 5.29 3.16 18.48; H132 5.24 2.96 20.25; H133 5.73 4.50 19.52; C134 7.82 -1.97 22.20; C135 7.26 -0.58 21.89; N136 8.09 0.22 20.97; C137 9.25 0.67 21.72; H138 8.80 -1.93 22.66; H139 7.90 -2.55 21.28; H140 7.15 -2.50 22.88; H141 6.27 -0.69 21.47; H142 7.14 -0.03 22.84; H143 8.95 1.21 22.63; H144 9.88 1.34 21.14; H145 9.89 -0.16 22.04; C146 4.10 0.43 20.65; C147 4.64 0.22 19.24; N148 5.87 -0.56 19.10; C149 5.69 -1.98 19.32; H150 4.82 0.95 21.29; H151 3.86 -0.52 21.13; H152 3.18 1.02 20.60; H153 3.85 -0.24 18.64; H154 4.81 1.20 18.78; H155 6.62 -2.52 19.11; H156 4.91 -2.41 18.67; H157 5.39 -2.22 20.36; C158 10.41 -1.74 19.08; C159 10.74 -0.26 18.96; N160 9.72 0.60 18.33; C161 10.16 2.00 18.49; H162 11.21 -2.24 19.62; H163 10.34 -2.23 18.10; H164 9.48 -1.91 19.64; H165 11.69 -0.15 18.43; H166 10.93 0.12 19.97; H167 11.19 2.10 18.14; H168 10.19 2.32 19.54; H169 9.53 2.69 17.92"}, "notes_on_the_results": {"doubts": ["In the saddle the molecule comes within 2.6 Å of its periodic image, so the values are those of a crowded layer.", "This path's product lies 1.2 eV above the lowest that was found in r²SCAN+rVV10, so the rise to it is this path's alone, and the step's may be far lower."]}, "run_times": ["search for the step's paths with the learned potential PET-MAD and D3(BJ) (169 atoms): 10,073 s on 16 vCPUs (AMD EPYC).", "first guesses at the step's saddles with the learned potential PET-MAD and D3(BJ) (169 atoms): 694 s on 16 vCPUs (Intel Xeon).", "searches for saddles and their ends with a learned potential, and not DFT, 3 runs (169 atoms): 27 to 325 s each on one shared H100.", "turning groups about their bonds, with no energies: 8 s on 4 vCPUs (AMD EPYC).", "relaxations with a learned potential, and not DFT, 2 runs (156 to 169 atoms): 46 to 78 s each on one shared H100.", "checks of the proposed structures with the learned potential PET-MAD and D3(BJ), 2 runs (169 atoms): 163 to 811 s each on 8 vCPUs (AMD EPYC).", "r²SCAN+rVV10 relaxation in our DFT code, with the learned potential PET-MAD choosing the steps, 10 runs (120 to 169 atoms): 48 to 724 s each on 16 vCPUs (AMD EPYC, Intel Xeon).", "r²SCAN+rVV10 single point in our DFT code, with a search for lower electronic states, 13 runs (120 to 169 atoms): 85 to 490 s each on 16 vCPUs (AMD EPYC, Intel Xeon, Intel Xeon 6975P-C).", "r²SCAN+rVV10 relaxation of a molecule in our DFT code, with the learned potential PET-MAD choosing the steps (49 atoms): 73 s on 16 vCPUs (AMD EPYC).", "r²SCAN+rVV10 single point of a molecule in our DFT code, with a search for lower electronic states (49 atoms): 75 s on 16 vCPUs (AMD EPYC).", "r²SCAN+rVV10 search for saddles and their ends in our DFT code, with the learned potential PET-MAD choosing the steps (169 atoms): 1,224 s on 16 vCPUs (AMD EPYC).", "search for the lowest product with the learned potential PET-MAD and D3(BJ) (169 atoms): 1,556 s on 16 vCPUs (AMD EPYC).", "r²SCAN+rVV10 relaxation of a molecule in our DFT code, with the learned potential PET-MAD choosing the steps, 2 runs (13 atoms): 34 to 36 s each on 8 vCPUs (AMD EPYC).", "r²SCAN+rVV10 single point of a molecule in our DFT code, with a search for lower electronic states, 2 runs (13 atoms): 31 s each on 8 vCPUs (AMD EPYC).", "rev-vdW-DF2 single point in our DFT code, with a search for lower electronic states, 2 runs (120 to 156 atoms): 42 to 46 s each on 16 vCPUs (AMD EPYC).", "RPBE single point in our DFT code, with a search for lower electronic states, 2 runs (120 to 156 atoms): 32 to 40 s each on 16 vCPUs (AMD EPYC).", "HSE06-D3(BJ) single point in our DFT code, with a search for lower electronic states (156 atoms): 379 s on 16 vCPUs (AMD EPYC).", "ωB97M-V single point in our DFT code, with a search for lower electronic states (156 atoms): 51 s on one H100.", "rev-vdW-DF2 single point of a molecule in our DFT code, with a search for lower electronic states (49 atoms): 63 s on 16 vCPUs (Intel Xeon).", "RPBE single point of a molecule in our DFT code, with a search for lower electronic states (49 atoms): 28 s on 16 vCPUs (AMD EPYC).", "HSE06-D3(BJ) single point of a molecule in our DFT code, with a search for lower electronic states (49 atoms): 13 s on one H200.", "ωB97M-V single point of a molecule in our DFT code, with a search for lower electronic states (49 atoms): 23 s on one H200.", "rev-vdW-DF2 single point of a molecule in our DFT code, with a search for lower electronic states (13 atoms): 39 s on 8 vCPUs (AMD EPYC).", "RPBE single point of a molecule in our DFT code, with a search for lower electronic states (13 atoms): 20 s on 8 vCPUs (AMD EPYC).", "HSE06-D3(BJ) single point of a molecule in our DFT code, with a search for lower electronic states (13 atoms): 33 s on 8 vCPUs (AMD EPYC).", "ωB97M-V single point of a molecule in our DFT code, with a search for lower electronic states (13 atoms): 85 s on 8 vCPUs (AMD EPYC).", "HSE06-D3(BJ) single point in our DFT code, with a search for lower electronic states (120 atoms): 15 s on one H100.", "ωB97M-V single point in our DFT code, with a search for lower electronic states (120 atoms): 39 s on one H200.", "rev-vdW-DF2 single points on 4 structures in our DFT code, with a search for lower electronic states (169 atoms): 250 s on 16 vCPUs (Intel Xeon).", "RPBE single points on 4 structures in our DFT code, with a search for lower electronic states (169 atoms): 199 s on 16 vCPUs (Intel Xeon 6975P-C).", "HSE06-D3(BJ) single points on 4 structures in our DFT code, with a search for lower electronic states (169 atoms): 87 s on one H100.", "ωB97M-V single points on 4 structures in our DFT code, with a search for lower electronic states (169 atoms): 152 s on one H100.", "r²SCAN+rVV10 force constants by finite differences in our DFT code, 6 runs (49 to 169 atoms): 779 to 1,321 s each on 16 vCPUs (AMD EPYC, Intel Xeon).", "r²SCAN+rVV10 force constants by finite differences in our DFT code (13 atoms): 264 s on 8 vCPUs (AMD EPYC)."]}